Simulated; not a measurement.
{"film": "amorphous Si₂N₂O", "gas": "Ar", "method": "Plane-wave PAW DFT in VASP 6.6.1, at Γ, in fixed periodic cells with one neutral molecule or atom of the gas. The learned potential PET-MAD-S 1.6, with D3, proposed the sites and paths, and chose the optimiser's steps. Any structure here was then relaxed on r²SCAN+rVV10's own forces, with a cutoff of 400 eV and VASP's standard PAW datasets for most non-metals. Those settings also gave the vibrations, and leave multiple bonds such as N₂'s about 1% too long. Energies are single points at those structures, with more accurate datasets and a cutoff of 600 eV, in r²SCAN+rVV10, rev-vdW-DF2, PBE0-D3(BJ) and r²SCAN. The last lacks long-range dispersion, and any of them may prefer another site or path than the first's. Spin is assumed to be absent. Energies have no zero-point or thermal term, unless they say so.", "cells": "The film is modelled by 6 periodic cells, with no surface, which were chosen from 32 for a low energy, a wide gap and few dangling bonds. First the learned potential PET-MAD-S 1.6 quenched 1 from the melt at a median of about 60 K/ps, with springs to keep hot anions from pairing; learned NEP potentials quenched 5 from the melt at a median of about 4 K/ps and a chosen density, with springs against gas molecules, and the learned PET-MAD-S 1.6 annealed those. r²SCAN, in an earlier build of our DFT code, then aged each by keeping whichever of over 100 local disturbances lowered it, and r²SCAN+rVV10 relaxed it to zero stress. This case tried 5 of them, with their atoms relaxed again in VASP.", "check_against_measurements": "This case has no verdict of its own. r²SCAN+rVV10's medians, with zero-point energy, were compared with measurements by marks that were set beforehand. For He, Ne, H₂, O₂, Ar and N₂ in plain, melt-quenched amorphous SiO₂ they're 0.07 eV from silica glass's heats of solution on average, and five bind too strongly. That passes the mark of 0.1 eV, but is 64% of their mean size, so it shows little more than that they're small. SiO₂ of ordinary density that was built by bond switching does the same.", "known_errors": "These are in r²SCAN+rVV10, with percentages of the values' mean size. A case's cells scatter by 0.12 eV (33%) on average, as a standard deviation, so a median of five is itself rough. In cells of 22 films, nearly all of light elements, eight k-points, relaxing at the final settings, or single points in a second code (our DFT code) each moved the value by at most 0.006 eV (under 2%) on average, as did eight copies of the cell with one molecule, in the learned potential. A harder search from another seed found a site more than 0.05 eV lower in 1 of 30 cells, by 0.38 eV (57% of that one).", "film_alone": {"atoms_in_a_cell": {"N": 44, "O": 22, "Si": 44}, "density_g_per_cm3": 2.83, "median_gap_at_Γ_eV": {"r²SCAN+rVV10": 3.74, "rev-vdW-DF2": 3.25, "PBE0-D3(BJ)": 5.47, "r²SCAN": 3.81}}, "definitions": "A cell's energy of solution is that of moving one molecule or atom from the vacuum to the lowest site found in that cell, and is negative where it binds. The gas has to stay whole, with no new covalent bond, though it may bind to a metal's ion, and H₂O, NH₃, HF and H₂ to any cation. The potential relaxed it from dozens of starts in each cell, and r²SCAN+rVV10 from the lowest few of those. A real film also has rare sites that cells so small lack, which could hold the first of a gas more tightly. The gas's vibrations are harmonic, with the film held. One whose force constant is negative or under 0.05 eV/Å² is listed as soft, and is raised to that wherever it's used. The film's strain energy is that of its atoms as they stand, with the gas taken away, minus the relaxed film's. Two of the film's atoms count as bonded up to 0.33 Å beyond their covalent radii's sum, but not a metal to a metal, Si or Ge, nor two cations that only share an edge. A bond is listed as broken or made only if their distance also changes by more than 0.5 Å.", "cells_with_a_value": 5, "median_energy_of_solution_eV": {"r²SCAN+rVV10": 0.27, "rev-vdW-DF2": 0.35, "PBE0-D3(BJ)": 0.28, "r²SCAN": 0.57}, "methods_with_dispersion_agree": {"on_the_sign": true, "spread_eV": 0.08, "as_a_percent_of_r²SCAN+rVV10's": 30}, "r²SCAN+rVV10's_median_with_the_gas's_zero-point_energy_eV": 0.29, "by_cell": {"cell 1": {"energy_above_the_free_gas_eV": {"r²SCAN+rVV10": 0.11, "rev-vdW-DF2": 0.2, "PBE0-D3(BJ)": 0.16, "r²SCAN": 0.41}, "r²SCAN+rVV10": {"zero-point_energy_above_the_free_gas's_eV": 0.02, "gas's_wavenumbers_per_cm": [100, 140, 160], "nearest_contacts_Å": "Ar···O 2.79, Ar···O 2.82, Ar···O 2.87, Ar···O 3.07, Ar···Si 3.11, Ar···N 3.15", "gas's_Bader_charge": -0.01, "from_its_centre_to_the_untouched_film's_nearest_atom_Å": 2.67, "film's_largest_move_Å": "O 0.12", "film's_strain_energy_eV": 0.07, "film's_bonds_changed": "none", "film's_atoms_within_4_Å_of_that_centre": "O -2.05 1.87 0.32; O -0.14 -1.65 -2.28; O -1.64 -2.00 1.25; O 2.45 0.93 1.60; Si 2.59 1.72 0.21; N 2.89 0.62 -1.10; O -0.01 2.05 2.44; N 1.46 2.92 -0.31; Si -1.31 2.55 1.60; N 2.91 -1.58 0.62; Si 1.14 -2.58 -1.93; N 0.83 -2.20 2.51; N 1.06 -3.25 -0.37; O -0.80 2.84 -1.78; Si 1.79 -2.80 1.13; Si -0.05 3.69 -0.60; Si -0.88 -2.57 2.58; N -2.88 -2.06 -1.27; Si 3.23 -0.47 1.85; Si 3.50 -1.03 -0.95; Si -1.62 -2.26 -2.59; N 2.59 -1.79 -2.20; N -3.88 0.06 0.19; O 1.34 1.10 -3.55; Si -2.84 -2.72 0.40"}}, "cell 2": {"energy_above_the_free_gas_eV": {"r²SCAN+rVV10": 0.5, "rev-vdW-DF2": 0.61, "PBE0-D3(BJ)": 0.54, "r²SCAN": 0.8}, "r²SCAN+rVV10": {"zero-point_energy_above_the_free_gas's_eV": 0.03, "gas's_wavenumbers_per_cm": [140, 160, 190], "nearest_contacts_Å": "Ar···O 2.70, Ar···O 2.70, Ar···O 2.78, Ar···N 2.95, Ar···N 3.15, Ar···N 3.18", "gas's_Bader_charge": -0.02, "from_its_centre_to_the_untouched_film's_nearest_atom_Å": 2.53, "film's_largest_move_Å": "O 0.19", "film's_strain_energy_eV": 0.15, "film's_bonds_changed": "none", "film's_atoms_within_4_Å_of_that_centre": "O -2.12 1.20 1.18; O 1.57 -0.74 2.07; O 0.72 -0.66 -2.60; N -0.79 -2.62 -1.12; N -0.08 1.90 -2.51; N 2.43 1.83 -0.94; N 0.19 3.21 0.07; Si 0.43 -2.23 -2.30; O -2.81 -1.39 0.82; Si 1.07 2.75 -1.43; Si -2.71 -0.12 1.89; Si 1.69 0.69 2.82; N 2.18 1.93 1.76; N 1.58 -2.80 -1.15; Si 0.32 -3.41 -0.04; O -2.57 -0.80 -2.14; Si 0.73 2.85 1.79; N 0.15 1.58 3.06; N -2.82 1.78 -1.45; Si -2.87 2.25 0.21; Si 0.54 0.64 -3.57; Si -2.31 -2.38 -1.74; N 0.73 -3.34 1.67; N -1.82 -0.42 3.32; Si 1.66 -2.27 2.61; Si -1.62 2.65 -2.41; Si 3.33 2.06 0.52"}}, "cell 3": {"energy_above_the_free_gas_eV": {"r²SCAN+rVV10": 0.27, "rev-vdW-DF2": 0.35, "PBE0-D3(BJ)": 0.28, "r²SCAN": 0.57}, "r²SCAN+rVV10": {"zero-point_energy_above_the_free_gas's_eV": 0.03, "gas's_wavenumbers_per_cm": [90, 140, 180], "nearest_contacts_Å": "Ar···N 2.79, Ar···N 2.92, Ar···O 2.98, Ar···O 2.99, Ar···N 3.08, Ar···O 3.24", "gas's_Bader_charge": -0.03, "from_its_centre_to_the_untouched_film's_nearest_atom_Å": 2.65, "film's_largest_move_Å": "Si 1.34", "film's_strain_energy_eV": 0.07, "film's_bonds_changed": {"broken": {"Si–N": 2}, "made": {"Si–N": 2}}, "film's_atoms_within_4_Å_of_that_centre": "N -1.40 2.42 0.05; N -1.33 -2.58 0.28; O 1.49 -1.73 -1.92; O 2.70 -1.26 0.14; N 2.47 1.00 -1.54; O -0.99 -1.85 -2.46; N -0.44 -1.20 2.98; Si 2.00 -0.31 -2.54; N 1.95 0.34 2.66; Si -1.94 -2.37 -1.27; Si -1.39 -2.30 2.00; Si -1.08 2.71 1.74; Si 2.96 -0.57 1.58; N -1.91 1.46 2.52; Si -3.05 1.79 -0.11; Si 2.37 -2.54 -0.78; N 0.50 2.83 2.32; Si 1.25 -1.09 3.36; N 1.03 0.71 -3.58; Si -1.27 0.25 3.56; Si -0.87 3.56 -1.12; Si 1.76 2.11 -2.72; N -3.89 0.35 0.46; N 0.38 3.17 -2.37"}}, "cell 4": {"energy_above_the_free_gas_eV": {"r²SCAN+rVV10": 0.84, "rev-vdW-DF2": 1.0, "PBE0-D3(BJ)": 0.84, "r²SCAN": 1.13}, "r²SCAN+rVV10": {"zero-point_energy_above_the_free_gas's_eV": 0.03, "gas's_wavenumbers_per_cm": [90, 180, 230], "nearest_contacts_Å": "Ar···O 2.61, Ar···O 2.66, Ar···O 2.70, Ar···Si 2.75, Ar···O 2.76, Ar···N 3.08", "gas's_Bader_charge": -0.01, "from_its_centre_to_the_untouched_film's_nearest_atom_Å": 2.42, "film's_largest_move_Å": "O 0.21", "film's_strain_energy_eV": 0.25, "film's_bonds_changed": "none", "film's_atoms_within_4_Å_of_that_centre": "O 0.44 -1.43 -2.14; O -2.11 -1.33 0.92; O -0.44 2.13 1.59; Si 1.16 2.12 1.31; O 2.07 0.84 1.62; N 0.03 1.13 -2.86; O -0.01 -3.08 0.43; N 1.47 2.75 -0.32; Si -1.15 -2.55 1.43; Si 1.37 2.12 -1.88; Si 1.25 -0.30 -2.93; N -2.50 -0.51 -1.96; N -0.22 -1.88 2.69; Si -1.73 0.80 -2.87; N 2.45 0.78 -2.33; Si 0.32 -3.18 -2.07; Si -3.67 -0.92 1.04"}}, "cell 5": {"energy_above_the_free_gas_eV": {"r²SCAN+rVV10": -0.32, "rev-vdW-DF2": -0.27, "PBE0-D3(BJ)": -0.27, "r²SCAN": -0.05}, "r²SCAN+rVV10": {"zero-point_energy_above_the_free_gas's_eV": 0.01, "gas's_wavenumbers_per_cm": [50, 60, 100], "nearest_contacts_Å": "Ar···O 3.23, Ar···N 3.33, Ar···O 3.41, Ar···N 3.44, Ar···O 3.46, Ar···O 3.49", "gas's_Bader_charge": -0.01, "from_its_centre_to_the_untouched_film's_nearest_atom_Å": 3.21, "film's_largest_move_Å": "O 0.03", "film's_strain_energy_eV": 0.0, "film's_bonds_changed": "none", "film's_atoms_within_4_Å_of_that_centre": "O 1.35 0.58 2.88; N 1.06 -0.52 -3.11; O -3.09 -1.16 0.85; N -0.56 -1.33 3.13; O -1.12 1.48 2.92; O 1.68 -2.44 1.85; O -0.65 -3.29 0.99; N -1.35 -1.07 -3.06; N 3.28 1.02 0.72; Si -0.11 0.33 3.50; Si 0.11 -2.69 2.32; O 0.64 3.18 -1.47; N -3.26 0.12 -1.46; N -1.17 1.72 -2.92; Si -0.39 0.34 -3.66; Si 0.12 -2.00 -3.24; Si -2.81 -1.38 -2.20; Si 2.91 0.75 2.41; N 2.27 -3.08 -0.81; Si -3.95 0.07 0.15"}}}, "notes_on_the_results": {"doubts": ["At cell 3's lowest site, the film has settled 0.03 eV below its first form, even with the gas taken out, so that energy counts from the settled film."]}, "run_times": ["r²SCAN+rVV10 relaxation and vibrations of the free gas, in VASP (1 atoms): 98 s on 16 vCPUs (Intel Xeon).", "single points in r²SCAN+rVV10, then rev-vdW-DF2, then r²SCAN, then PBE0-D3(BJ), in VASP, 17 runs (1 to 111 atoms): 177 to 1,944 s each on 16 vCPUs (AMD EPYC, Intel Xeon).", "r²SCAN+rVV10 relaxation of the film alone, in VASP, 11 runs (110 atoms): 142 to 383 s each on 16 vCPUs (AMD EPYC, Intel Xeon).", "the search for sites and paths with the learned potential PET-MAD-S 1.6, 5 runs (111 atoms): 1,982 to 4,588 s each on 16 vCPUs (AMD EPYC).", "r²SCAN+rVV10 relaxation of the gas at a site, in VASP, 11 runs (111 atoms): 132 to 390 s each on 16 vCPUs (AMD EPYC, Intel Xeon).", "r²SCAN+rVV10 search for the saddle at a top, in VASP, 28 runs (111 atoms): 236 to 796 s each on 16 vCPUs (AMD EPYC, Intel Xeon).", "r²SCAN+rVV10 relaxations from both sides of the highest top, in VASP, 5 runs (111 atoms): 905 to 1,567 s each on 16 vCPUs (AMD EPYC, Intel Xeon).", "single points in r²SCAN+rVV10, in VASP, 10 runs (110 atoms): 173 to 452 s each on 16 vCPUs (AMD EPYC, Intel Xeon).", "r²SCAN+rVV10 vibrations of the gas in the held film, in VASP, 10 runs (111 atoms): 261 to 626 s each on 16 vCPUs (AMD EPYC, Intel Xeon)."]}